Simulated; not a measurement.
{"formula": "LaNiRuB2", "space_group": "I-4m2", "property": "Mössbauer parameters", "of": {"nucleus": "99Ru"}, "method": {"name": "r²SCAN", "program": "dft", "known_error": "In our tests its isomer shifts missed 11 measured ones by 0.06 mm/s on average, of a range of 1.9."}, "notes": ["The parameters are for atoms at rest. Velocities are for the γ ray of 89.4 keV. The coupling is eQVzz, for the excited level's tabulated quadrupole moment Q of +231 mb (Stone, IAEA, INDC(NDS)-0833, 2021).", "The isomer shift is against Ru metal, from the density at the nucleus by a straight line that is fitted to the measured shifts of 11 sites. Four of those are complex ions, which we calculated in salts of our own choice. We haven't compared this nucleus's calculated couplings with measured ones."], "values": {"sites": {"Ru": {"isomer_shift_mm_per_s": 0.04, "quadrupole_coupling_mm_per_s": 0.65, "Vzz_1e21_V_per_m2": 8.44, "asymmetry": 0, "Vzz_axis": "along c"}}}, "structure": {"cell": {"a": 3.715, "c": 10.476}, "sites": [["La", "2a", 0, 0, 0], ["Ni", "2c", 0, 0.5, 0.25], ["Ru", "2d", 0, 0.5, 0.75], ["B", "4e", 0, 0, 0.3369]], "relaxed_in": "r²SCAN", "starting_structure": "a calculated one, made by putting other elements into a structure from the Materials Project or the Crystallography Open Database and relaxing it with the learned potential PET-OMat"}, "ground_state": {"method": "r²SCAN", "program": "dft", "energy_above_hull_meV_per_atom": 11, "magnetic_order": "none"}, "notes_on_the_results": {"notes": ["By Löwdin's projections, Ru's d orbitals hold 7.25 electrons, and dxy + dx²−y² − (dxz + dyz)/2 − dz² is −0.19, with z along the axis of Vzz. These counts move charge from anions to cations, so they compare only between sites with like neighbours, and to about 0.03 electron. A positive imbalance makes Vzz more positive, but uneven p orbitals, which aren't counted, often outweigh it."]}, "run_times": {"this_property": ["r²SCAN single point with electric field gradients (5 atoms, 6,561 k-points): 14 s on 16 vCPUs (AMD EPYC).", "r²SCAN single point with electric field gradients (5 atoms, 2,700 k-points): 21 s on 4 vCPUs (AMD EPYC).", "r²SCAN single point (5 atoms, 1,200 k-points): 14 s on 4 vCPUs (AMD EPYC).", "Together these used 6.1 vCPU-minutes."]}}